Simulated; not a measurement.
{"material": "amorphous SiO₂/largely crystalline HfO₂ with an oxide layer of 50% Mo and 50% Ta", "family": "dipole layers between amorphous silica and largely crystalline hafnia", "design": {"dopant": "Mo", "codopant": "Ta", "share": 50}, "added_cations_1e14_per_cm2": {"Mo": 3.63, "Ta": 3.63}, "method": "Learned potentials made this structure. NEP89 quenched the two films, and PET-MAD relaxed them, and then, with every mass set to 25 u, melted the middle of the stack at 5000 K, held it at 3200 K for 4.5 ps, cooled it to 1400 K in 9 ps and then to 100 K, and relaxed it. r²SCAN at 500 eV (PAW, Γ point, dipole correction) then relaxed it for up to 12 steps, towards 0.12 eV/Å. Atoms tagged 0 stayed where the potentials put them, and those tagged 2 moved as one body. The undoped stacks' and crystalline oxides' values were calculated beforehand in the DFT code, with the same PAW files. A threshold shift is the vacuum step of a blank, which is the same stack with a layer of HfO₂, less this stack's.", "check_against_measurements": "This method missed its check: for six elements, differences between mean shifts were 0.32 V off, where 0.25 was allowed and predicting no change gives 0.44. That supports a large change's direction, and not its size. The other quantities are unchecked. No measured shift was compared for Mo.", "limits": "There is no silicon channel, gate metal or fixed charge, and the layer was put at the interface by hand. The potentials have no explicit long-range electrostatics. PET-MAD's energies favour large dipoles more than r²SCAN's do, so it probably exaggerates differences between layers. The slab's free faces can set its gap. The melt's height is fixed by an assumed volume for each oxide, which the added thickness mostly repeats.", "note": "This is one small glass. Its step scatters from glass to glass by 0.6 to 1.2 V, depending on the layer, so only the mean of many is a prediction. A state's shares are as the DFT code divides it among the atoms, and another division would give other shares.", "zero_of_the_shifts": "The blank only adds HfO₂ to HfO₂, which should shift nothing, yet its vacuum step lies 0.26 ± 0.05 V from that of the stack with no layer, for an unknown cause. So the zero of these shifts is unsure by about that much, and those from the blank were mostly more negative than the measured ones.", "threshold_shift_of_all_cells_V": {"mean": -0.344, "standard_error": 0.074, "cells": 125, "mean_from_the_stack_with_no_layer": -0.078}, "r2SCAN": {"vacuum_step_hafnia_less_silica_eV": -0.809, "slab_gap_eV": 2.272, "highest_filled_state_shares": {"O": 0.95, "Si": 0.0, "Hf": 0.04, "Mo": 0.0, "Ta": 0.0}, "lowest_empty_state_shares": {"O": 0.39, "Si": 0.0, "Hf": 0.02, "Mo": 0.57, "Ta": 0.01}, "threshold_shift_V": -0.573, "largest_force_left_eV_per_angstrom": 0.086, "dopants": {"Mo": {"effective_coordination_number": 3.85, "oxygen_bond_angstrom": 1.773, "share_of_its_oxygens_on_Si": 0.19, "share_of_its_oxygens_on_Hf": 0.38}, "Ta": {"effective_coordination_number": 5.43, "oxygen_bond_angstrom": 1.965, "share_of_its_oxygens_on_Si": 0.05, "share_of_its_oxygens_on_Hf": 0.8}}, "Si_O_Si_bridges": 46, "oxygens_on_one_Si": 4, "O_O_bonds": 0}, "structure_from_the_learned_potentials": {"cell_angstrom": [10.5, 10.5, 30.0], "elements": "O O O O O O O O Si O Si O O O Si O Si O O Si O Si O O Si Si Si O O O Si O O O Si O Si O O O Si O O O O O O O O Si Si Si Si O Si O O O O Si O O Si O Si O Si O O O Si Si Hf O O Hf Hf O O O O Hf O O O O O Hf O Hf O O O O Hf O O Hf O Hf O Hf O O O O O O Hf O O O O Hf Hf Hf O Hf O O Hf O O O Hf O Hf O O O Hf Hf O O Hf O Hf O O O Hf O Hf O Mo O O O Ta Mo O O Mo O O Mo Ta O O O O O O O O O Ta Ta O O O O O O", "tags": "001010101101101100101000000111100101010101101000101000101111001110101011212122221212212111121121211212122211222212112122112122122122112111121211111111111111111111111111111111", "positions_angstrom": [[5.346, 7.885, 5.375], [6.791, 5.822, 5.776], [7.611, 2.237, 10.011], [0.037, 2.566, 6.591], [6.618, 6.173, 12.166], [3.437, 4.273, 8.01], [9.117, 5.975, 12.866], [1.665, 0.792, 5.623], [4.082, 9.23, 11.229], [7.182, 4.739, 9.736], [1.586, 2.216, 6.385], [7.297, 4.815, 14.466], [1.009, 9.972, 10.356], [2.336, 8.826, 7.121], [7.989, 0.862, 9.303], [1.791, 3.695, 9.701], [7.77, 0.373, 6.224], [4.191, 5.452, 5.751], [5.512, 2.975, 11.291], [1.474, 7.513, 7.598], [7.351, 10.293, 10.354], [8.383, 5.905, 6.045], [7.542, 0.557, 7.819], [5.347, 9.317, 7.571], [9.937, 8.491, 5.835], [5.214, 8.133, 8.686], [2.143, 9.734, 5.76], [0.738, 4.804, 11.813], [5.202, 8.402, 12.046], [4.109, 8.811, 9.651], [10.432, 0.651, 10.651], [5.153, 6.782, 7.77], [8.458, 3.424, 7.91], [1.153, 3.312, 14.171], [2.932, 2.97, 8.825], [4.388, 0.316, 11.507], [5.375, 6.476, 6.173], [7.791, 8.464, 12.04], [8.534, 5.994, 7.67], [2.643, 8.609, 11.647], [9.028, 3.075, 6.412], [7.271, 0.459, 12.988], [9.82, 4.592, 9.732], [8.937, 9.77, 5.924], [0.315, 7.475, 11.449], [9.098, 7.178, 5.298], [3.725, 9.862, 5.319], [1.899, 6.135, 6.818], [9.595, 0.718, 9.27], [8.52, 4.809, 8.78], [6.504, 7.628, 11.461], [2.922, 4.879, 6.579], [5.168, 9.394, 5.943], [10.449, 7.977, 7.289], [7.994, 10.042, 11.826], [0.84, 8.941, 5.056], [6.366, 7.678, 9.82], [0.238, 2.212, 11.029], [9.521, 0.044, 11.86], [0.471, 3.782, 10.584], [6.382, 10.398, 5.51], [2.355, 1.893, 7.771], [1.386, 8.39, 10.625], [3.875, 2.069, 9.718], [6.957, 3.473, 10.774], [8.192, 1.866, 5.715], [4.238, 1.944, 11.287], [2.261, 3.598, 5.787], [1.624, 7.538, 9.233], [8.988, 4.465, 5.56], [0.147, 6.18, 12.424], [7.696, 5.222, 12.951], [3.96, 2.432, 24.519], [1.559, 7.675, 21.27], [2.67, 4.185, 24.889], [2.464, 1.984, 17.538], [1.294, 4.184, 23.419], [0.172, 9.434, 23.123], [7.952, 5.927, 22.928], [7.946, 9.429, 22.928], [7.792, 3.827, 12.118], [3.956, 9.432, 24.52], [6.824, 0.532, 21.151], [5.425, 5.933, 23.121], [5.11, 7.682, 24.94], [9.309, 4.25, 20.482], [2.698, 9.432, 22.936], [0.354, 7.473, 19.564], [4.045, 7.554, 21.05], [10.481, 4.148, 18.495], [4.005, 2.411, 18.984], [7.916, 7.68, 24.881], [5.108, 8.089, 17.476], [3.469, 10.195, 16.925], [1.293, 7.685, 23.421], [6.711, 5.84, 19.387], [2.665, 0.682, 24.891], [5.367, 0.898, 19.793], [9.385, 7.582, 21.086], [3.962, 5.932, 24.517], [3.467, 4.71, 14.257], [6.545, 4.183, 23.414], [4.77, 9.477, 19.669], [10.357, 7.684, 24.944], [5.112, 4.182, 24.942], [2.668, 7.685, 24.892], [1.358, 2.57, 19.423], [1.259, 5.651, 19.374], [9.205, 9.432, 24.512], [2.702, 5.936, 22.936], [0.174, 2.434, 23.123], [5.421, 9.434, 23.124], [4.267, 5.828, 19.218], [9.206, 2.433, 24.513], [3.009, 9.375, 20.786], [8.209, 2.529, 20.742], [5.108, 0.683, 24.944], [8.502, 7.813, 17.427], [7.915, 0.685, 24.877], [10.355, 0.683, 24.941], [8.204, 5.925, 20.777], [5.295, 10.384, 15.008], [7.918, 4.185, 24.89], [8.837, 4.064, 17.214], [6.538, 0.684, 23.412], [7.948, 2.441, 22.929], [8.339, 9.346, 20.83], [0.177, 5.935, 23.128], [10.359, 4.181, 24.943], [7.539, 8.694, 19.006], [1.291, 0.684, 23.419], [9.206, 5.931, 24.515], [9.483, 2.184, 19.053], [5.835, 4.127, 17.515], [6.54, 7.684, 23.411], [4.177, 4.077, 20.908], [2.805, 5.825, 20.775], [1.882, 8.341, 15.819], [0.049, 8.246, 17.534], [2.7, 2.43, 22.937], [5.468, 7.554, 19.627], [5.422, 2.434, 23.123], [2.791, 2.505, 20.866], [1.7, 4.178, 21.413], [5.557, 9.626, 16.747], [6.794, 7.717, 21.25], [0.812, 0.578, 17.432], [9.296, 0.773, 21.058], [0.263, 0.858, 19.698], [0.541, 7.13, 15.523], [5.244, 2.41, 13.785], [0.504, 5.791, 16.577], [2.829, 3.147, 14.119], [6.608, 2.56, 19.487], [1.38, 0.782, 21.332], [6.336, 1.264, 14.362], [5.536, 4.28, 19.5], [7.236, 9.185, 16.334], [3.109, 2.446, 12.322], [0.932, 6.52, 13.827], [10.173, 9.516, 19.633], [3.233, 2.212, 15.687], [2.248, 0.14, 19.209], [1.284, 3.461, 17.189], [9.241, 6.376, 18.828], [2.269, 8.243, 18.936], [7.288, 4.543, 16.39], [1.859, 9.448, 17.51], [7.235, 2.136, 15.552], [3.973, 0.808, 21.205], [9.396, 7.732, 15.375], [6.806, 4.243, 21.251], [7.376, 6.345, 16.728], [5.914, 0.462, 17.806]]}, "structure_after_r2SCAN": {"cell_angstrom": [10.5, 10.5, 30.0], "elements": "O O O O O O O O Si O Si O O O Si O Si O O Si O Si O O Si Si Si O O O Si O O O Si O Si O O O Si O O O O O O O O Si Si Si Si O Si O O O O Si O O Si O Si O Si O O O Si Si Hf O O Hf Hf O O O O Hf O O O O O Hf O Hf O O O O Hf O O Hf O Hf O Hf O O O O O O Hf O O O O Hf Hf Hf O Hf O O Hf O O O Hf O Hf O O O Hf Hf O O Hf O Hf O O O Hf O Hf O Mo O O O Ta Mo O O Mo O O Mo Ta O O O O O O O O O Ta Ta O O O O O O", "tags": "001010101101101100101000000111100101010101101000101000101111001110101011212122221212212111121121211212122211222212112122112122122122112111121211111111111111111111111111111111", "positions_angstrom": [[5.346, 7.885, 5.375], [6.791, 5.822, 5.776], [7.747, 2.24, 10.033], [0.037, 2.566, 6.591], [6.659, 6.188, 12.144], [3.437, 4.273, 8.01], [9.162, 6.001, 12.851], [1.665, 0.792, 5.623], [4.082, 9.207, 11.222], [7.181, 4.72, 9.727], [1.586, 2.216, 6.385], [7.357, 4.853, 14.444], [1.06, 9.957, 10.318], [2.336, 8.826, 7.121], [8.034, 0.856, 9.292], [1.791, 3.692, 9.692], [7.77, 0.373, 6.224], [4.191, 5.452, 5.751], [5.586, 2.897, 11.262], [1.474, 7.513, 7.598], [7.371, 10.308, 10.344], [8.383, 5.905, 6.045], [7.542, 0.557, 7.819], [5.347, 9.317, 7.571], [9.937, 8.491, 5.835], [5.214, 8.133, 8.686], [2.143, 9.734, 5.76], [0.746, 4.777, 11.81], [5.193, 8.377, 12.041], [4.096, 8.784, 9.646], [10.473, 0.627, 10.612], [5.153, 6.782, 7.77], [8.458, 3.424, 7.91], [1.185, 3.187, 14.161], [2.932, 2.97, 8.825], [4.409, 0.288, 11.473], [5.375, 6.476, 6.173], [7.776, 8.506, 12.062], [8.534, 5.994, 7.67], [2.647, 8.589, 11.647], [9.028, 3.075, 6.412], [7.36, 0.558, 12.947], [9.824, 4.597, 9.727], [8.937, 9.77, 5.924], [0.327, 7.461, 11.421], [9.098, 7.178, 5.298], [3.725, 9.862, 5.319], [1.899, 6.135, 6.818], [9.633, 0.665, 9.23], [8.52, 4.809, 8.78], [6.516, 7.648, 11.457], [2.922, 4.879, 6.579], [5.168, 9.394, 5.943], [10.449, 7.977, 7.289], [8.024, 10.072, 11.814], [0.84, 8.941, 5.056], [6.38, 7.705, 9.814], [0.246, 2.193, 10.992], [9.572, 0.003, 11.816], [0.47, 3.771, 10.573], [6.382, 10.398, 5.51], [2.355, 1.893, 7.771], [1.404, 8.374, 10.611], [3.892, 2.08, 9.704], [7.017, 3.45, 10.771], [8.192, 1.866, 5.715], [4.284, 1.911, 11.259], [2.261, 3.598, 5.787], [1.638, 7.514, 9.225], [8.988, 4.465, 5.56], [0.194, 6.175, 12.412], [7.742, 5.25, 12.932], [4.233, 2.384, 24.46], [1.818, 7.629, 21.203], [2.944, 4.137, 24.83], [2.673, 1.924, 17.495], [1.567, 4.136, 23.36], [0.445, 9.386, 23.063], [8.225, 5.879, 22.869], [8.22, 9.381, 22.868], [7.832, 3.847, 12.111], [4.23, 9.384, 24.46], [7.095, 0.499, 21.078], [5.698, 5.885, 23.062], [5.384, 7.634, 24.881], [9.561, 4.202, 20.425], [2.971, 9.384, 22.877], [0.609, 7.425, 19.505], [4.302, 7.516, 21.007], [10.715, 4.116, 18.447], [4.224, 2.309, 18.921], [8.189, 7.633, 24.821], [5.317, 8.031, 17.452], [3.715, 10.136, 16.885], [1.567, 7.637, 23.361], [6.97, 5.807, 19.337], [2.939, 0.634, 24.831], [5.616, 0.848, 19.733], [9.652, 7.537, 21.034], [4.235, 5.884, 24.458], [3.44, 4.685, 14.236], [6.818, 4.136, 23.355], [5.011, 9.434, 19.631], [10.63, 7.637, 24.885], [5.386, 4.135, 24.882], [2.941, 7.637, 24.833], [1.588, 2.508, 19.372], [1.51, 5.61, 19.319], [9.478, 9.384, 24.452], [2.975, 5.888, 22.876], [0.448, 2.387, 23.064], [5.694, 9.386, 23.065], [4.523, 5.795, 19.18], [9.48, 2.385, 24.453], [3.267, 9.334, 20.734], [8.46, 2.467, 20.682], [5.381, 0.636, 24.884], [8.713, 7.761, 17.354], [8.188, 0.637, 24.817], [10.628, 0.635, 24.881], [8.467, 5.889, 20.724], [5.5, 10.457, 14.996], [8.191, 4.138, 24.83], [9.068, 4.037, 17.162], [6.811, 0.636, 23.352], [8.222, 2.393, 22.869], [8.595, 9.294, 20.77], [0.45, 5.887, 23.068], [10.632, 4.134, 24.883], [7.778, 8.644, 18.953], [1.565, 0.636, 23.359], [9.48, 5.883, 24.455], [9.712, 2.126, 18.999], [6.061, 4.088, 17.487], [6.814, 7.636, 23.351], [4.441, 4.013, 20.842], [3.066, 5.785, 20.716], [2.129, 8.308, 15.741], [0.312, 8.197, 17.462], [2.973, 2.382, 22.878], [5.717, 7.519, 19.575], [5.695, 2.386, 23.064], [3.038, 2.453, 20.806], [1.967, 4.132, 21.346], [5.756, 9.564, 16.709], [7.064, 7.672, 21.193], [1.046, 0.528, 17.372], [9.568, 0.727, 21.024], [0.498, 0.8, 19.643], [0.763, 7.11, 15.492], [5.333, 2.457, 13.777], [0.762, 5.765, 16.538], [2.868, 3.1, 14.094], [6.848, 2.52, 19.439], [1.644, 0.72, 21.265], [6.468, 1.355, 14.353], [5.81, 4.253, 19.47], [7.413, 9.096, 16.248], [3.172, 2.423, 12.302], [1.048, 6.502, 13.768], [10.386, 9.462, 19.55], [3.364, 2.142, 15.613], [2.464, 0.076, 19.144], [1.503, 3.419, 17.148], [9.492, 6.342, 18.771], [2.526, 8.197, 18.875], [7.499, 4.471, 16.347], [2.08, 9.38, 17.449], [7.398, 2.269, 15.508], [4.228, 0.762, 21.149], [9.602, 7.692, 15.355], [7.071, 4.203, 21.19], [7.596, 6.284, 16.718], [6.191, 0.383, 17.766]]}, "run_times": ["melt and quench of 2 cells with the learned potential PET-MAD, 64 runs (174 atoms): 3,138 to 5,772 s each on 4 vCPUs (AMD EPYC, Intel Xeon).", "r²SCAN relaxation, 128 runs (174 atoms): 139 to 947 s each on 16 vCPUs (AMD EPYC, Intel Xeon).", "HSE06 single point, 4 runs (174 atoms): 534 to 1,585 s each on 16 vCPUs (AMD EPYC, Intel Xeon)."]}